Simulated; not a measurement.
{"formula": "Ca2Zn3Al4Sn", "space_group": "P-4m2", "property": "Mössbauer parameters", "of": {"nucleus": "119Sn"}, "method": {"name": "r²SCAN", "program": "dft", "known_error": "In our tests its isomer shifts missed 27 measured ones by 0.12 mm/s on average, and its splittings were typically a quarter off, and too large for tin(II)."}, "notes": ["The parameters are for atoms at rest. Velocities are for the γ ray of 23.87 keV. The splitting has the sign of eQVzz, for the excited level's tabulated quadrupole moment Q of −132 mb (Stone, IAEA, INDC(NDS)-0833, 2021).", "The isomer shift is against CaSnO₃ or SnO₂, from the density at the nucleus by a straight line that is fitted to the measured shifts of 27 sites. How well it ranks similar crystals hasn't been tested.", "Spin–orbit coupling is left out, which can move the gradients at and beside Sn. In our tests it moved some heavy elements' by next to nothing, and Bi's in Bi₂Se₃ by over half."], "values": {"sites": {"Sn": {"isomer_shift_mm_per_s": 1.84, "quadrupole_splitting_mm_per_s": 0.65, "Vzz_1e21_V_per_m2": -7.86, "asymmetry": 0, "Vzz_axis": "along c"}}}, "structure": {"cell": {"a": 4.229, "c": 11.383}, "sites": [["Ca", "2g", 0, 0.5, 0.2637], ["Zn", "1a", 0, 0, 0], ["Zn", "2g", 0, 0.5, 0.6331], ["Al", "1c", 0.5, 0.5, 0.5], ["Al", "1d", 0, 0, 0.5], ["Al", "2g", 0, 0.5, 0.85], ["Sn", "1b", 0.5, 0.5, 0]], "relaxed_in": "r²SCAN", "starting_structure": "a calculated one from the Alexandria database"}, "ground_state": {"method": "r²SCAN", "program": "dft", "energy_above_hull_meV_per_atom": 63, "magnetic_order": "none"}, "notes_on_the_results": {"notes": ["By Löwdin's projections, Sn's valence shell holds 1.27 s and 3.04 p electrons, of which the p orbital along the axis of Vzz holds 1.01 electrons, and the two across it 1.01 each on average. These counts move charge from anions to cations, so they compare only between sites with like neighbours, and to about 0.03 electron. In our tests an imbalance of under 0.2 electron followed the gradient poorly. In a few test crystals an s electron was worth about +3.6 mm/s of shift, and a p electron −0.4."]}, "run_times": {"this_property": ["r²SCAN single point with electric field gradients, 2 runs (10 atoms): 12 s (968 k-points) and 18 s (1,960 k-points) on 16 vCPUs (AMD EPYC).", "r²SCAN single point (10 atoms, 432 k-points): 23 s on 4 vCPUs (AMD EPYC).", "Together these used 9.5 vCPU-minutes."]}}